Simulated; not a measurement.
{"material": "amorphous Al₄₇Lu₂₄Hf₁₇Sc₁₂ oxide", "family": "amorphous high-κ oxides", "design": {"base": "Al", "second": "Hf", "second_percent": 17, "third": "Lu", "third_percent": 24, "fourth": "Sc", "fourth_percent": 12, "nitrogen": 0}, "nominal_atomic_percent": {"Al": 18.18, "Hf": 6.58, "Lu": 9.28, "O": 61.32, "Sc": 4.64}, "method": "One cell of this glass, which learned potentials quenched from the melt and DFT then relaxed. One cell's values scatter about the glass's. Springs kept the hot anions from pairing. So fast a quench leaves more disorder than a real glass has, and the composition may really crystallise or unmix. VASP then calculated the cells in r²SCAN+rVV10 at one k-point, without spin. A cell counts as relaxed if no force is over 0.15 eV/Å. A learned potential proposes how the ions follow a strain or a field, and directions in which it slides are pinned. That can leave one cell's modulus a fifth too high. The moduli are Voigt's averages, an upper bound. Neighbours are counted within 1.32 times the cation's usual distance to its three nearest anions, and their means are over the cations. The mean bond length averages each kind of bond's median. The formation energy is from the elements' crystals and molecules, whose runs had their own cutoff and k-meshes, with no correction. The electrons' responses are plain r²SCAN's. The spectrum is of independent electrons on a finer mesh, with the empty bands raised by HSE06's shift. Tauc's line is fitted where α is 30,000 to 200,000 per cm, and no gap is given where it ends well below the cells' lowest transitions. The index is at 633 nm, from ε∞ in a finite field, with that spectrum's dispersion.", "check_against_measurements": {"summary": "Against measurements on dense films and bulk glasses of oxides and oxynitrides, this method's mean error, and its root-mean-square error in a change, were: density 1% low and 5% (45 cases); Young's modulus 18% low and 21% (29 cases); index 1% high and 3% (34 cases); dielectric constant κ 3% low and 37% (76 cases); Tauc gap 13% low and 23% (31 cases, and 1 with no value). Over amorphous materials of all sorts, they were 1% high and 2% for 50 bond lengths, and 1% high and 13% for 53 coordination numbers. No formation energy or thermal conductivity was compared.", "properties": {"density": {"bar": "met", "least_change_taken_as_resolved": "12%"}, "Young's modulus": {"bar": "missed, with an error in a change of 21% (23% among films), against a bar of 11% and 64% for predicting no change", "least_change_taken_as_resolved": "26%"}, "refractive index": {"bar": "missed, with an error in a change of 4.1% among films, against a bar of 3.5% and 19% for predicting no change", "least_change_taken_as_resolved": "7%"}, "dielectric constant κ": {"bar": "missed, with an error in a change of 37% (45% among films), against a bar of 15% and 90% for predicting no change", "least_change_taken_as_resolved": "57%"}, "Tauc gap": {"bar": "missed, with an error in a change of 23%, against a bar of 9% and 39% for predicting no change", "least_change_taken_as_resolved": "26%"}, "mean bond length": {"bar": "missed, with an error in a change of 2.7% among films, against a bar of 2% and 22% for predicting no change", "least_change_taken_as_resolved": "4%"}, "mean coordination number": {"bar": "missed, with an error in a change of 13% (15% among films), against a bar of 10% and 69% for predicting no change", "least_change_taken_as_resolved": "17%"}}}, "atoms_in_the_cell": {"Al": 18, "Hf": 6, "Lu": 9, "O": 60, "Sc": 5}, "density_g_per_cm3": 6.223, "youngs_modulus_gpa": 160.911, "mean_coordination": 5.579, "mean_bond_length_angstrom": 2.037, "formation_energy_ev_per_atom": -3.537, "static_dielectric_constant": 13.914, "refractive_index": 1.896, "tauc_gap_ev": 5.735, "bulk_modulus_gpa": 137.81, "shear_modulus_gpa": 61.633, "electronic_dielectric_constant": 3.514, "hse06_gap_between_levels_at_gamma_ev": 5.334, "failures": [], "structure_from_the_learned_potential": {"cubic_cell_side_angstrom": 10.491, "positions_angstrom": {"Al": [[5.909, 10.485, 1.443], [9.628, 8.438, 5.305], [5.282, 2.445, 1.26], [4.088, 7.935, 1.556], [9.784, 3.837, 3.329], [8.726, 5.991, 8.64], [9.933, 1.852, 8.387], [0.424, 7.366, 0.348], [9.744, 0.703, 3.963], [3.128, 10.324, 0.489], [7.334, 0.624, 9.686], [3.899, 6.491, 9.253], [7.777, 8.878, 7.592], [3.605, 7.156, 4.524], [7.934, 2.588, 5.817], [3.519, 4.435, 6.806], [6.69, 1.105, 3.824], [1.371, 9.696, 8.617]], "Hf": [[4.922, 2.02, 6.065], [2.173, 2.64, 3.554], [5.087, 4.488, 4.039], [5.967, 8.744, 4.556], [5.932, 6.36, 6.918], [1.043, 4.92, 9.508]], "Lu": [[7.788, 5.03, 1.123], [2.436, 2.14, 8.667], [0.008, 4.296, 6.194], [10.347, 1.913, 0.947], [4.609, 9.567, 7.541], [3.332, 4.7, 1.283], [8.448, 8.763, 2.11], [0.946, 6.367, 3.25], [5.979, 3.533, 8.926]], "O": [[10.445, 6.842, 5.358], [9.4, 2.595, 6.916], [9.054, 3.369, 1.779], [6.22, 2.702, 4.556], [3.427, 3.243, 5.165], [10.486, 8.019, 1.956], [6.717, 10.006, 8.46], [3.452, 5.704, 3.359], [4.638, 8.054, 3.185], [10.336, 5.659, 7.839], [1.831, 3.967, 7.389], [0.792, 0.787, 8.114], [4.175, 3.176, 2.65], [9.243, 9.137, 6.818], [4.3, 0.921, 1.231], [1.539, 0.567, 0.873], [0.542, 8.638, 9.681], [2.218, 6.488, 8.792], [7.383, 7.2, 1.11], [6.709, 2.309, 7.1], [9.673, 0.147, 2.28], [5.694, 0.261, 5.129], [6.722, 5.052, 3.089], [3.061, 10.292, 9.189], [7.381, 9.889, 0.492], [0.911, 4.389, 4.218], [6.462, 8.396, 6.528], [7.636, 4.801, 9.363], [6.536, 1.592, 2.145], [4.186, 2.854, 7.763], [4.974, 7.711, 8.564], [5.002, 9.137, 0.642], [8.723, 3.943, 4.85], [7.85, 7.542, 8.729], [6.671, 9.848, 2.986], [1.569, 3.298, 1.811], [3.03, 6.12, 6.046], [4.267, 6.571, 0.472], [0.103, 9.758, 4.562], [5.269, 4.518, 6.084], [1.505, 6.002, 0.916], [4.085, 8.633, 5.601], [8.242, 1.143, 4.714], [5.668, 6.601, 4.899], [2.297, 0.611, 3.715], [4.666, 5.272, 8.253], [2.082, 8.068, 4.054], [9.791, 6.071, 10.209], [2.777, 3.919, 9.905], [6.059, 1.724, 10.075], [1.825, 8.876, 7.104], [8.924, 1.253, 9.643], [3.457, 0.637, 6.545], [0.1, 2.187, 3.749], [0.324, 3.003, 9.463], [2.603, 8.807, 1.328], [8.14, 8.066, 4.272], [9.373, 5.633, 2.971], [7.789, 5.81, 6.712], [5.524, 4.056, 0.586]], "Sc": [[1.413, 6.963, 6.965], [7.989, 5.893, 4.434], [1.181, 9.708, 2.455], [6.486, 8.129, 10.135], [2.343, 9.812, 5.301]]}}, "structure_relaxed_by_dft": {"cubic_cell_side_angstrom": 10.482, "positions_angstrom": {"Al": [[5.899, 0.009, 1.435], [9.63, 8.42, 5.297], [5.266, 2.444, 1.284], [4.086, 7.922, 1.557], [9.791, 3.825, 3.334], [8.715, 5.981, 8.615], [9.917, 1.844, 8.361], [0.418, 7.352, 0.343], [9.74, 0.704, 3.981], [3.146, 10.289, 0.488], [7.325, 0.619, 9.671], [3.888, 6.503, 9.236], [7.782, 8.862, 7.584], [3.618, 7.163, 4.526], [7.92, 2.589, 5.808], [3.514, 4.445, 6.803], [6.681, 1.102, 3.829], [1.366, 9.68, 8.604]], "Hf": [[4.916, 2.038, 6.056], [2.17, 2.64, 3.557], [5.075, 4.505, 4.047], [5.964, 8.743, 4.553], [5.931, 6.355, 6.927], [1.037, 4.912, 9.493]], "Lu": [[7.775, 5.02, 1.14], [2.44, 2.114, 8.644], [0.008, 4.306, 6.175], [10.342, 1.898, 0.917], [4.631, 9.58, 7.518], [3.328, 4.694, 1.273], [8.439, 8.76, 2.111], [0.97, 6.37, 3.237], [5.958, 3.532, 8.929]], "O": [[10.432, 6.817, 5.343], [9.382, 2.603, 6.905], [9.054, 3.343, 1.798], [6.222, 2.711, 4.557], [3.425, 3.257, 5.161], [10.478, 8.012, 1.949], [6.724, 10.001, 8.437], [3.44, 5.719, 3.344], [4.644, 8.054, 3.178], [10.327, 5.666, 7.832], [1.827, 3.972, 7.371], [0.773, 0.767, 8.086], [4.166, 3.18, 2.659], [9.267, 9.085, 6.831], [4.283, 0.923, 1.251], [1.548, 0.544, 0.86], [0.533, 8.609, 9.652], [2.214, 6.473, 8.777], [7.366, 7.195, 1.104], [6.704, 2.313, 7.101], [9.676, 0.166, 2.288], [5.679, 0.264, 5.137], [6.714, 5.064, 3.103], [3.054, 10.272, 9.178], [7.367, 9.877, 0.487], [0.929, 4.396, 4.195], [6.476, 8.381, 6.515], [7.628, 4.795, 9.346], [6.53, 1.6, 2.154], [4.187, 2.864, 7.753], [4.968, 7.711, 8.546], [4.972, 9.148, 0.63], [8.707, 3.94, 4.836], [7.815, 7.519, 8.715], [6.656, 9.849, 2.983], [1.549, 3.277, 1.807], [3.035, 6.123, 6.039], [4.276, 6.571, 0.459], [0.106, 9.744, 4.562], [5.272, 4.512, 6.088], [1.508, 5.995, 0.905], [4.089, 8.641, 5.594], [8.229, 1.133, 4.721], [5.628, 6.599, 4.913], [2.295, 0.616, 3.712], [4.647, 5.275, 8.25], [2.09, 8.077, 4.067], [9.78, 6.055, 10.195], [2.774, 3.9, 9.891], [6.04, 1.701, 10.081], [1.841, 8.863, 7.098], [8.914, 1.249, 9.629], [3.436, 0.666, 6.555], [0.111, 2.191, 3.839], [0.316, 2.994, 9.429], [2.595, 8.778, 1.329], [8.14, 8.063, 4.27], [9.368, 5.62, 2.963], [7.8, 5.804, 6.705], [5.518, 4.053, 0.6]], "Sc": [[1.412, 6.962, 6.958], [8.001, 5.888, 4.436], [1.19, 9.704, 2.454], [6.468, 8.115, 10.128], [2.348, 9.82, 5.306]]}}, "run_times": ["melt and quench on the learned potential PET-MAD-S 1.6 (with VASP's single points, to correct its pressure), 6 runs (98 to 101 atoms): 8,162 to 8,562 s each on 4 vCPUs (AMD EPYC).", "r²SCAN+rVV10 relaxation in VASP, 6 runs (98 to 101 atoms): 876 to 6,736 s each on 16 vCPUs (AMD EPYC, Intel Xeon).", "r²SCAN response to a field in VASP, 4 runs (98 to 101 atoms): 1,085 to 3,129 s each on 16 vCPUs (AMD EPYC).", "r²SCAN+rVV10 force constants in VASP, 4 runs (98 to 101 atoms): 972 to 1,350 s each on 16 vCPUs (AMD EPYC, Intel Xeon).", "r²SCAN+rVV10 elastic constants in VASP, 6 runs (98 to 101 atoms): 835 to 2,836 s each on 16 vCPUs (AMD EPYC, Intel Xeon).", "HSE06 levels in VASP, 4 runs (98 to 101 atoms): 202 to 469 s each on 16 vCPUs (AMD EPYC, Intel Xeon).", "r²SCAN optical spectrum in VASP, 4 runs (98 to 101 atoms): 881 to 1,321 s each on 16 vCPUs (AMD EPYC, Intel Xeon)."]}